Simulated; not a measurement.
{"formula": "EuSe", "space_group": "Fm-3m", "property": "magnetic moments under pressure", "method": {"name": "r²SCAN+rVV10, from cells of slightly less and more volume with the shape and atoms relaxed, at 0 K", "program": "dft", "known_error": "In our tests of r²SCAN on three strongly magnetic metals, the net moment's fall with pressure was within 12% of the measured one in two of them, but three times too small in YFe₂, and in 29 crystals whose d ln m/d ln V was 1 or more, another meta-GGA found no magnetic order in half, and typically differed by a factor of two in the rest."}, "notes": ["The remaining notes are on the crystal's structure and ground state.", "r²SCAN can make the volume of a compound of divalent Eu 5% too small."], "caution": "The crystal's structure or ground state is in some doubt; see the notes after the results.", "values": {"log_moment_slope_with_log_volume": 0.01, "hydrostatic_bulk_modulus_GPa": 49.0}, "measured": ["The measured bulk modulus is 52 GPa (quoted by Wan et al., arXiv:1003.2039, 2010).", "Crystals usually soften as they warm, so a modulus that is measured at room temperature tends to lie below the true one at 0 K.", "Measured: bulk modulus 52 GPa (298 K).", "Measured: bulk modulus 52 GPa (cubic)."], "structure": {"cell": {"a": 6.078}, "sites": [["Eu", "4a", 0, 0, 0], ["Se", "4b", 0.5, 0.5, 0.5]], "relaxed_in": "r²SCAN+rVV10", "starting_structure": "a measured one from the Crystallography Open Database"}, "ground_state": {"method": "r²SCAN+rVV10", "program": "dft", "energy_above_hull_meV_per_atom": 0, "magnetic_order": "ferromagnetic"}, "notes_on_the_results": {"notes": ["With 2% less and more volume (steps of 0.02 in ln V), and the shape and atoms relaxed, in the same magnetic order, the pressure changes by +1.02 and −0.94 GPa, which is a bulk modulus of 49.0 GPa.", "The integral of the spin density's size, which is 3.57 μB per atom, changes by −0.02% when squeezed and by +0.01% when stretched, so d ln m/d ln V is 0.01. The net moment changes by −0.002 and 0.000 μB per formula unit.", "The remaining notes are on the crystal's structure and ground state.", "Its volume ends 5% smaller than in the measured structure from which it began, which is beyond the usual error.", "r²SCAN puts europium's filled 4f states too high, which often closes a gap, and then makes its magnetic order unreliable. In that functional the crystal's electrons nearly fill whole bands, so the real one may well be a semiconductor.", "r²SCAN+rVV10 can choose the wrong magnetic order in a metal."]}, "run_times": {"this_property": ["r²SCAN+rVV10 relaxation in a fixed cell, 3 runs (2 atoms, 16×16×16 k-mesh, spin-polarised, 1 step): 5 to 9 s each on 16 vCPUs (AMD EPYC), summing to 23 s."]}}